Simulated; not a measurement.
{"formula": "Ba4Se3S", "space_group": "Pmmm", "property": "infrared spectrum", "method": {"name": "r²SCAN+rVV10, from the harmonic vibrations at Γ and the Born charges, with the response to a field in r²SCAN", "program": "dft", "known_error": "In our tests of r²SCAN on 200 measured infrared and Raman lines of 41 crystals, half of the frequencies were within 1.6% and nine in ten within 7%, soft ones worst, but no intensity was compared with a measurement."}, "notes": ["By symmetry, the optical modes are 2Ag + 2B2g + 2B3g, seen in Raman spectra alone; and 5B1u + 5B2u + 5B3u, seen in infrared spectra alone.", "Only a few kinds of bond are examined in naming a mode's motion, so it may also stretch others.", "The lines are at their harmonic, transverse frequencies. Stability away from Γ wasn't calculated. Intensities are areas, averaged over directions and for a mole of the formula as it's written. A relative one has the largest as 100, and is null where symmetry forbids the line. Brackets give the direction of the field that is absorbed. Only the main shares of the kinetic energy are given.", "The remaining notes are on the crystal's structure and ground state.", "The gap in r²SCAN+rVV10 is typically 20 to 30% too narrow, by our tests."], "caution": "Some of these results are doubtful; see the notes after them.", "values": {"infrared_active_lines": 15, "strongest_line_cm-1": 119, "its_intensity_km_per_mol": 432, "total_intensity_km_per_mol": 1884, "highest_polar_longitudinal_frequency_cm-1": 217, "lines": [{"frequency_cm-1": 55, "symmetry": "B3u (∥ a)", "relative_intensity": 0, "raman_active": false, "kinetic_energy": "Ba 67%, Se 30%"}, {"frequency_cm-1": 56, "symmetry": "B1u (∥ c)", "relative_intensity": 0, "raman_active": false, "kinetic_energy": "Ba 68%, Se 29%"}, {"frequency_cm-1": 62, "symmetry": "B3g", "relative_intensity": null, "raman_active": true, "kinetic_energy": "Ba 65%, Se 35%"}, {"frequency_cm-1": 63, "symmetry": "B2u (∥ b)", "relative_intensity": 1, "raman_active": false, "kinetic_energy": "Ba 80%, Se 17%"}, {"frequency_cm-1": 70, "symmetry": "B2g", "relative_intensity": null, "raman_active": true, "kinetic_energy": "Ba 100%"}, {"frequency_cm-1": 80, "symmetry": "B3u (∥ a)", "relative_intensity": 0, "raman_active": false, "kinetic_energy": "Ba 99%"}, {"frequency_cm-1": 90, "symmetry": "B2u (∥ b)", "relative_intensity": 10, "raman_active": false, "kinetic_energy": "Ba 75%, Se 25%"}, {"frequency_cm-1": 104, "symmetry": "B3u (∥ a)", "relative_intensity": 44, "raman_active": false, "kinetic_energy": "Se 77%, Ba 23%", "motion": "stretches Ba–Se"}, {"frequency_cm-1": 106, "symmetry": "Ag", "relative_intensity": null, "raman_active": true, "kinetic_energy": "Ba 84%, Se 16%"}, {"frequency_cm-1": 109, "symmetry": "B1u (∥ c)", "relative_intensity": 25, "raman_active": false, "kinetic_energy": "Ba 56%, Se 44%", "motion": "stretches Ba–Se"}, {"frequency_cm-1": 111, "symmetry": "B2g", "relative_intensity": null, "raman_active": true, "kinetic_energy": "Se 100%", "motion": "stretches Ba–Se"}, {"frequency_cm-1": 116, "symmetry": "B1u (∥ c)", "relative_intensity": 83, "raman_active": false, "kinetic_energy": "Ba 57%, Se 37%", "motion": "stretches Ba–Se"}, {"frequency_cm-1": 119, "symmetry": "B2u (∥ b)", "relative_intensity": 100, "raman_active": false, "kinetic_energy": "Se 58%, Ba 40%", "motion": "stretches Ba–Se"}, {"frequency_cm-1": 121, "symmetry": "B3u (∥ a)", "relative_intensity": 48, "raman_active": false, "kinetic_energy": "Se 61%, Ba 39%", "motion": "stretches Ba–Se"}, {"frequency_cm-1": 123, "symmetry": "B1u (∥ c)", "relative_intensity": 6, "raman_active": false, "kinetic_energy": "Se 51%, Ba 45%", "motion": "stretches Ba–Se"}, {"frequency_cm-1": 126, "symmetry": "B3g", "relative_intensity": null, "raman_active": true, "kinetic_energy": "Se 65%, Ba 35%", "motion": "stretches Ba–Se"}, {"frequency_cm-1": 128, "symmetry": "B2u (∥ b)", "relative_intensity": 3, "raman_active": false, "kinetic_energy": "Se 64%, Ba 35%", "motion": "stretches Ba–Se"}, {"frequency_cm-1": 142, "symmetry": "Ag", "relative_intensity": null, "raman_active": true, "kinetic_energy": "Se 84%, Ba 16%", "motion": "stretches Ba–Se"}, {"frequency_cm-1": 144, "symmetry": "B2u (∥ b)", "relative_intensity": 30, "raman_active": false, "kinetic_energy": "S 90%", "motion": "stretches Ba–S"}, {"frequency_cm-1": 155, "symmetry": "B3u (∥ a)", "relative_intensity": 54, "raman_active": false, "kinetic_energy": "S 93%", "motion": "stretches Ba–S"}, {"frequency_cm-1": 188, "symmetry": "B1u (∥ c)", "relative_intensity": 32, "raman_active": false, "kinetic_energy": "S 83%", "motion": "stretches Ba–S"}]}, "structure": {"cell": {"a": 4.632, "b": 6.559, "c": 9.273}, "sites": [["Ba", "1a", 0, 0, 0], ["Ba", "1c", 0, 0, 0.5], ["Ba", "2t", 0.5, 0.5, 0.2571], ["Se", "1e", 0, 0.5, 0], ["Se", "2s", 0.5, 0, 0.2514], ["S", "1g", 0, 0.5, 0.5]], "relaxed_in": "r²SCAN+rVV10", "starting_structure": "a calculated one from the Open Quantum Materials Database"}, "ground_state": {"method": "r²SCAN+rVV10", "program": "dft", "energy_above_hull_meV_per_atom": 6, "magnetic_order": "none"}, "notes_on_the_results": {"notes": ["The second strongest line, at 116 cm⁻¹, is 83% as strong as the strongest, so a small error could make them change places.", "The Born charges, as means over directions and each element's atoms, are 2.54 for Ba, −2.52 for Se and −2.62 for S."]}, "run_times": {"this_property": ["r²SCAN+rVV10 finite-difference Γ-point phonons with their ground state (8 atoms, 48 k-points): 34 s on 16 vCPUs (Intel Xeon).", "r²SCAN DFPT permittivity and Born charges with their ground state (8 atoms, 48 k-points, further k-points of its own for the field's response): 44 s on 16 vCPUs (Intel Xeon).", "Together these used 21 vCPU-minutes."]}}